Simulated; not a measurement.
{"formula": "W4FeIr5", "space_group": "P4/mmm", "property": "magnetocrystalline anisotropy and orbital moments", "method": {"name": "r²SCAN with spin–orbit coupling, in the projected form, by second variation, summed by tetrahedra", "program": "dft", "known_error": "On 20 ferromagnetic metals in our tests, given their measured structures and orders, it had the measured easy direction for 16 and the anisotropy constant within a factor of two for 10, but another order can reverse its sign. r²SCAN has no unique form for spins that can tilt. On 60 random magnets with small cells, in the DFT code but with smearing, older PAW data and coarser k-meshes, the spin–orbit part in its multicollinear form, which we trust less, differed from the projected form's by a median of 21%, and had the other sign for 6. In the projected form, second variation came within 10% of self-consistent runs for 56 of the 58 of those that had both."}, "notes": ["In the calculated order, spins are opposed in all of the Fe–Fe pairs at 2.77 Å and in none at 3.92 Å. The real crystal's pattern can be another.", "The anisotropy is for 0 K, and includes the dipolar energy. We haven't tested the orbital moments against measurements.", "An element's sites are numbered as they come in the structure.", "The remaining notes are on the crystal's structure and ground state.", "r²SCAN puts the magnetic metals Cr, Fe and Co too low in energy beside many of their compounds, so one that has been made can seem unstable, most of all where that element is among its competing phases.", "r²SCAN can give a metal moments that are too large, or that the real one lacks, and can choose the wrong order."], "caution": "Some of these results are doubtful; see the notes after them.", "values": {"anisotropy_constant_MJ_per_m3": 0.48, "anisotropy_energy_meV_per_magnetic_atom": 0.44, "easy_axis": "c", "direction_is_clear_of_the_k_point_error": true, "orbital_moments_μB": {"spins along c": {"W1": 0.0, "W2": 0.002, "Fe": 0.081}, "spins along [110]": {"W1": 0.01, "W2": -0.002, "Fe": 0.1}}}, "structure": {"cell": {"a": 2.768, "c": 19.016}, "sites": [["W", "2g", 0, 0, 0.1924], ["W", "2g", 0, 0, 0.3974], ["Fe", "1a", 0, 0, 0], ["Ir", "1d", 0.5, 0.5, 0.5], ["Ir", "2h", 0.5, 0.5, 0.092], ["Ir", "2h", 0.5, 0.5, 0.2948]], "relaxed_in": "r²SCAN", "starting_structure": "a calculated one from the Alexandria database"}, "ground_state": {"method": "r²SCAN", "program": "dft", "energy_above_hull_meV_per_atom": 31, "magnetic_order": "antiferromagnetic"}, "notes_on_the_results": {"notes": ["Spin–orbit coupling is added to the collinear state by second variation. In r²SCAN the spin moments within atomic spheres are W1 ±0.10, Fe ±3.26 μB.", "The easy axis is c. Spins at right angles to it, along [110], cost 0.44 meV per magnetic atom more, so K = 0.48 MJ/m³, to within about 0.06 from the k-points and how they are summed. Within the plane, [110] is easier than a by 0.06 meV per magnetic atom.", "In meV per magnetic atom, the energy along [110] less that along c is made of +0.284 from spin–orbit coupling in second variation with smearing, +0.101 from removing the smearing and +0.054 from the dipolar fields between the atoms (without a sample's shape). Half the change in each element's spin–orbit energy is W −1.088, Fe −0.148, Ir +0.771. That splits what two elements cause together equally between them, and would add up to the first part if second order were exact. Here the shares add up to −0.465, which is far from it, so they are at best a rough guide to which element causes the anisotropy.", "Orbital moments are means over a site's atoms, projected on orthogonalised (Löwdin) atomic orbitals, in second variation, and positive where parallel to the atom's spin.", "The elements' parts nearly cancel, so second variation may be far off a self-consistent result.", "The dipolar part is summed over the spin density of the run without spin–orbit coupling. It leaves out each atom's field on itself, taking an atom to be all the points that lie nearest to it. With touching spheres as the atoms, it would be +0.053 meV per magnetic atom, in place of +0.054.", "In its projected form, r²SCAN sees the spin density only along the direction that is being tested, so a tilt of the spins away from that direction has no exchange field.", "By the DFT code's own check, second variation's spin–orbit part may be off even in sign, through terms of higher order in the coupling or too coarse a k-mesh.", "The finest k-mesh has 1,296 points. The directions' energies are summed on it by tetrahedra, which have no smearing but converge more slowly with the k-mesh. The density, the spin and orbital moments and the elements' shares have a Gaussian smearing of 0.1 eV. The PAW data and the cutoff, of 627 eV, are the defaults of the DFT code."]}, "run_times": {"this_property": ["r²SCAN single point (20 atoms, 162 k-points, spin-polarised): 36 s on 8 vCPUs (Intel Xeon).", "NumPy and SciPy, dipolar sum over the spin density: 14 s on 8 vCPUs (Intel Xeon).", "r²SCAN single point with force-theorem magnetic anisotropy, continued from the converged state, 2 runs (20 atoms, 162 k-points, spin-polarised): 1.7 min and 6.1 min (1,296-point k-mesh for the non-self-consistent bands) on 8 vCPUs (Intel Xeon).", "Together these used 69 vCPU-minutes."]}}